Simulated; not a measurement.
{"step": "Ti(Cp)* → Ti(cyclo[CCHCHCHCH])* + H*", "abbreviations": {"Cp": "cyclopentadienyl, C5H5"}, "face": "C49-TiSi₂(021)", "about": "Part of a network of reactions for the thermal atomic layer deposition of TiSi2 on itself. The slab was cut from the crystal at rev-vdW-DF2's lattice (a = 3.537, b = 13.585, c = 3.572 Å), and is 8.6 Å thick, with its lowest 56% of atoms held and Si outermost. In rev-vdW-DF2 it had the lowest surface energy, by only 0.1%, of 34 endings of 9 low-index faces that aren't polar, each in its smallest cell, at chemical potentials midway between those of the film's equilibria with its two neighbouring solids. In rev-vdW-DF2's tests of this slab with Cl, CO and an adatom, a finer k-mesh than the energies' moved an energy of adsorption by up to 0.010 eV (0.7%), a wider cell (where the site was the same) by 0.01 eV (0.8%), and more held layers by 0.04 eV (3.3%), where the percentages are of those energies' mean size. By rev-vdW-DF2's static energies this ending would take up more Si even at the film's Si-poor limit, so a lone fragment here binds to a face that would probably be partly covered. The solid TiSi2 of a cycle's reactions is the usual form, against which this one's static energy is -0.015 eV an atom in rev-vdW-DF2. The film is taken to be this form of the crystal, though it may grow in another, or be amorphous.", "method": "Plane-wave PAW DFT in our DFT code. rev-vdW-DF2 made the structures and vibrations, from starts that learned potentials proposed, and r²SCAN+rVV10, optB88-vdW and RPBE are single points on those structures. optB88-vdW is close kin to rev-vdW-DF2, so their agreement shows little, and RPBE has no dispersion, so it binds large fragments too weakly. A star marks what is adsorbed. Each fragment is alone in its cell on a clean face, where a film that grows is crowded and rough. Energies are electronic, with no zero-point energy unless they say so. The slab is Ti30Si60, with its lowest 50 atoms held, in a cell of 1.36 nm² by 25 Å, with a dipole correction. Its k-mesh is 2×2 shifted for structures and 3×3 for energies, which are extrapolated from a Gaussian smearing of 0.2 eV. Each energy had a search for lower electronic states. rev-vdW-DF2's also tested for a magnet, and the other methods have spin only where it found one. Wavenumbers are with the slab held still, so by the reduced mass the stretch of a bond to one of its atoms is too low, by up to about half where that atom is much the lighter. Reactants and products are each at their lowest found, and apart, from runs that aren't among those timed here. Atoms count as bonded within 1.22 times the sum of their covalent radii plus 0.1 Å, and hollows of different stacking aren't told apart.", "search": "The learned potential PET-MAD began 18 scans and 40 guesses with the bonds half made, and refined the lowest, which it also tried at 24 other places. Another learned potential climbed from 32 copies of the lowest tops. DFT tried 2 of the lowest paths, and a lower one may exist. Moves between sites and conformers are taken to be faster than the step. One calculator jumped between all these structures, which is the likely cause of any warning on its trajectory's energy.", "known_errors": ["Against 15 barriers of small molecules on Ru, Rh, Ir and NiAl, derived from measurements (three are those of functionals that match molecular beams, one of them RPBE), the mean absolute error was 0.41 eV (46% of the mean size) in rev-vdW-DF2, 0.50 (55%) in r²SCAN+rVV10, 0.35 (39%) in optB88-vdW and 0.16 (18%) in RPBE. On average rev-vdW-DF2 put the 7 from the gas 0.56 eV (77%) too low, the 5 splittings on the surface 0.29 eV (31%) too low and the 3 recombinations 0.28 eV (22%) too high. In rev-vdW-DF2, 29 differences between them of over 0.2 eV (0.87 on average) were 58% off, and 86% had the right sign. So rev-vdW-DF2 missed our pass mark (0.2 eV and 25%, with differences under 50% off and 85% right in sign). RPBE met it. Trends between faces are barely tested. No measured case had a halogen, a precursor or a large ligand, or was on Mo or a silicide.", "In all 26 whole reactions that were checked against tabulated enthalpies (of metal halides, carbonyls and RuO₄), all four methods put the way from the gaseous precursor to the film too far uphill, by a mean 1.6 to 1.9 eV a molecule (47% to 57% of the mean size). Their spread doesn't show this error, and how it's shared among the steps is unknown.", "A random 162 steps were searched again on PET-MAD alone, about three times as hard and from another seed. In rev-vdW-DF2 its top was over 0.1 eV lower (about 14% of a typical barrier) in 24, and that much higher in 11. Only 10 of the lower ones were converged saddles that lead to the products, and those were at most 0.5 eV lower.", "As a test of the program alone, VASP made r²SCAN+rVV10 single points on the same structures for 1099 steps of smaller fragments without spin. Its barriers differed from our DFT code's by a mean 0.004 eV (0.6% of their mean size), and by at most 0.03."], "outcome": "The top is a saddle that was converged on DFT's forces, with a negative curvature along its mode. DFT relaxations from its two sides gave the structures before and after it. Those could stop at 0.05 eV/Å, so either may be a shelf and no true minimum.", "top_above_the_reactants_eV": {"rev-vdW-DF2": 2.03, "r²SCAN+rVV10": 2.1, "optB88-vdW": 2.15, "RPBE": 2.28, "range": "0.25 eV, 12% of their mean size (0.12 eV without RPBE)"}, "reaction_energy_eV": {"rev-vdW-DF2": 0.31, "r²SCAN+rVV10": 0.26, "optB88-vdW": 0.38, "RPBE": 0.7, "range": "0.44 eV, 107% of their mean size (0.12 eV without RPBE)", "signs": "agree"}, "rates": {"about": "By transition-state theory, at kT/h over the highest in free energy of the top and the two sides, with no tunnelling, diffusion or count of equivalent paths. Where two fragments meet, a constant is per site, and is to be multiplied by both coverages. The adsorbate's atoms vibrate harmonically on a rigid slab, with imaginary modes and those under 50 cm⁻¹ raised to that, which understates the entropy of what is loosely bound.", "°C": [200, 300, 400], "forward": {"rev-vdW-DF2_zero_point_change_to_the_top_eV": -0.2, "rev-vdW-DF2_prefactor_over_the_top_at_300_°C_per_s": "1.8e+12", "log10_rate_constant_per_s": {"rev-vdW-DF2": [-7.3, -3.8, -1.4], "r²SCAN+rVV10": [-8.0, -4.4, -1.9], "optB88-vdW": [-8.5, -4.8, -2.2], "RPBE": [-10.0, -6.1, -3.3], "range": [2.7, 2.3, 1.9], "range_without_RPBE": [1.2, 1.0, 0.8]}}, "backward": {"rev-vdW-DF2_zero_point_change_to_the_top_eV": -0.06, "rev-vdW-DF2_prefactor_over_the_top_at_300_°C_per_s": "1.9e+13", "log10_rate_constant_per_s": {"rev-vdW-DF2": [-4.4, -1.3, 0.9], "r²SCAN+rVV10": [-5.7, -2.3, 0.1], "optB88-vdW": [-4.9, -1.7, 0.6], "RPBE": [-3.0, -0.1, 1.9], "range": [2.7, 2.2, 1.8], "range_without_RPBE": [1.3, 1.0, 0.8]}}}, "in_rev-vdW-DF2": {"apart": {"Ti(Cp)*": "Ti to 4 Si and 2 Ti", "Ti(cyclo[CCHCHCHCH])*": "Ti to 3 Si and 3 Ti; C to 1 Si", "H*": "H to 1 Si"}, "along_the_path": {"before": {"eV_against_the_top_on_the_structures_mesh": -2.02, "parting_C8–H9_Å": 1.09, "bonded": "Ti to 4 Si and 2 Ti"}, "top": {"eV_against_the_top_on_the_structures_mesh": 0.0, "parting_C8–H9_Å": 1.65, "bonded": "Ti to 4 Si and 2 Ti; C to 1 Si; H to 1 Si"}, "after": {"eV_against_the_top_on_the_structures_mesh": -1.01, "parting_C8–H9_Å": 2.63, "bonded": "Ti to 4 Si and 2 Ti; C to 1 Si; H to 1 Si and 1 Ti"}}, "at_the_top": {"bonds_to_the_slab_Å": {"Ti1–Si(s)": [2.51, 2.52, 2.63, 2.91], "Ti1–Ti(s)": [2.81, 2.92], "C8–Si(s)": [1.99], "H9–Si(s)": [1.7]}, "own_bonds_Å": {"Ti1–C2": 2.46, "Ti1–C4": 2.45, "C2–C4": 1.42, "Ti1–C6": 2.31, "C4–C6": 1.42, "Ti1–C8": 2.17, "C6–C8": 1.45, "Ti1–C10": 2.33, "C2–C10": 1.41, "C8–C10": 1.44}, "bader_charge_e": 0.01, "bader_charges_e": {"Ti1": 1.16, "C2": -0.11, "C4": -0.13, "C6": -0.17, "C8": -0.65, "C10": -0.13}, "work_function_eV": {"clean": 4.95, "with_it": 4.4}, "d_band_centre_of_the_bonded_atoms_when_clean_eV": 1.01, "largest_move_of_a_slab_atom_Å": 0.28, "wavenumbers_cm-1": "1304i 71 106 136 177 201 235 290 347 429 569 582 640 749 770 810 825 826 877 975 1026 1046 1095 1175 1285 1299 1341 1390 1394 3107 3122 3132 3141", "structure_Å": "Ti1 0.00 0.00 0.65; C2 -0.38 -0.40 3.04; H3 0.24 -1.02 3.68; C4 -0.25 1.00 2.86; H5 0.48 1.64 3.36; C6 -1.24 1.44 1.95; H7 -1.45 2.46 1.64; C8 -1.97 0.27 1.51; H9 -3.44 0.36 0.76; C10 -1.45 -0.86 2.24; H11 -1.78 -1.89 2.13; Si(s) -0.17 -0.42 -1.95; Ti(s) -0.45 2.17 -1.09; Ti(s) 2.33 -0.23 -1.11; Si(s) -2.27 0.09 -0.44; Si(s) 0.64 -2.26 -0.24; Si(s) 1.94 2.09 0.06"}}, "run_times": ["a search for a fragment's poses with the learned potential PET-MAD (101 atoms): 546 s on 16 vCPUs (AMD EPYC).", "a search for a step's saddles with the learned potential PET-MAD (101 atoms): 1,257 s on 16 vCPUs (Intel Xeon).", "rev-vdW-DF2 search for a saddle and its ends in our DFT code, with the learned potential PET-MAD choosing the steps (101 atoms): 862 s on 16 vCPUs (Intel Xeon).", "rev-vdW-DF2 relaxation of a slab in our DFT code (90 atoms): 52 s on 16 vCPUs (Intel Xeon).", "rev-vdW-DF2 single point on a slab in our DFT code, with a search for lower electronic states, 3 runs (90 to 101 atoms): 31 to 405 s each on 16 vCPUs (AMD EPYC, Intel Xeon).", "r²SCAN+rVV10 single point on a slab in our DFT code, with a search for lower electronic states, 2 runs (90 to 101 atoms): 119 to 152 s each on 16 vCPUs (AMD EPYC).", "optB88-vdW single point on a slab in our DFT code, with a search for lower electronic states, 2 runs (90 to 101 atoms): 33 to 96 s each on 16 vCPUs (AMD EPYC).", "RPBE single point on a slab in our DFT code, with a search for lower electronic states, 2 runs (90 to 101 atoms): 40 to 44 s each on 16 vCPUs (AMD EPYC).", "searches for saddles and their ends with a learned potential, and not DFT (101 atoms): 25 s on one shared H100.", "rev-vdW-DF2 force constants of an adsorbate by finite differences in our DFT code, 2 runs (101 atoms): 693 to 736 s each on 16 vCPUs (Intel Xeon)."]}